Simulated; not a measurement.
{"formula": "Ag2HgSnTe2Se2", "space_group": "C2", "property": "lattice thermal conductivity", "of": {"temperature_K": 600}, "method": {"name": "the phonons' Boltzmann equation with three-phonon, four-phonon and isotope scattering, and wave-like tunnelling between branches, on forces from r²SCAN+rVV10", "program": "The DFT code, phono3py 4.13 and FourPhonon 1.3, with our own scripts for the force constants", "known_error": "In our tests near 300 K, some in PBEsol, crystals that were too anharmonic for this method or had imaginary modes came out at 0.3 to 4 times the measured value."}, "notes": ["Te and Se are ordered here on sites with like surroundings, over which a real sample may mix them at random. The conductivity is the ordered model's. Scattering by disorder is left out, so the disordered alloy's may be several times lower, above all where it mixes unlike masses.", "Wavevectors q are in the reciprocal axes of the conventional cell.", "The values leave out spin–orbit coupling.", "The remaining notes are on the crystal's structure and ground state.", "r²SCAN+rVV10 puts Cu's and Ag's filled d levels too high, so such a compound's gap is typically 0.6 to 1.1 eV too narrow, and can close.", "With spin–orbit coupling a gap in r²SCAN+rVV10 is usually too narrow, so it needn't be nearer the real one than the gap without."], "caution": "Some of these results are doubtful; see the notes after them.", "structure": {"cell": {"a": 13.912, "b": 6.209, "c": 6.188, "beta": 115.49}, "sites": [["Ag", "4c", 0.248, 0, 0.2865], ["Hg", "2a", 0, 0.5561, 0], ["Sn", "2b", 0, 0.0571, 0.5], ["Te", "4c", 0.1367, 0.7865, 0.861], ["Se", "4c", 0.1193, 0.2726, 0.3583]], "relaxed_in": "r²SCAN+rVV10", "starting_structure": "a calculated one from the Open Quantum Materials Database"}, "values": {"conductivity_W_per_m_K": null}, "ground_state": {"method": "r²SCAN+rVV10", "program": "dft", "energy_above_hull_meV_per_atom": 39, "magnetic_order": "none"}, "notes_on_the_results": {"notes": ["The conductivity isn't settled, since in displacements as large as thermal motion's at 600 K the cubic forces are 36.4% of the harmonic ones, and we trust force constants of the lattice at rest only up to 30%. The fitted force constants give no imaginary phonon.", "Its phonons' widths are on average 30.3% of their frequencies, counting none as over 100%, where we trust this perturbation theory only up to 8%. Without four-phonon scattering, whose calculated rates are unsure once they are so high, the mean width would be 10.9%. The solution itself came to 0.25 W/(m K), as a mean over directions. That and the figures below may be far off, and count as no values. In our tests, crystals that were too anharmonic mostly came out at 0.4 to 0.9 times their measured conductivities, but CuI at 4 times. The force constants were fitted to the forces in 178 randomly displaced supercells, without the long-range forces of Born charges, for which the crystal's gap in r²SCAN+rVV10 is too narrow.", "By direction, the solution came to 0.26 W/(m K) along a, 0.24 along b and 0.26 along c.", "The heat capacity is 1.36 MJ/(m³ K). In displacements as large as classical thermal motion's, the cubic forces are 36% of the harmonic ones. The strongest bonds set that figure, which says little of a loosely held atom. Over all the modes, most of which carry little heat, the phonons' widths are on average 30.3% of their frequencies, and would be 10.9% without four-phonon scattering. Four-phonon collisions make 54% of the scattering of those that carry the heat.", "Half of the heat is carried by phonons below 18 cm⁻¹, and nine tenths below 76, in a spectrum that reaches 228 and whose widest gap runs from 102 to 120. Half is carried by free paths of over 1.3 nm, in modes that hold 0.75% of the heat capacity. Half is carried by phonons that are faster than 1.4 km/s, and half by those that live longer than 0.90 ps. These medians follow whichever modes still carry the heat, so more scattering can raise them.", "By frequency, in steps of 10 cm⁻¹ from zero, the shares of the heat are 28, 23, 8, 5, 5, 6, 10, 8 and 4%, with 4% above 90. By branch, counted from the lowest at each wavevector, the first 6 carry 29, 22, 4, 2, 3 and 4%, and the other 18 together 37%.", "These are the 8 modes with the largest shares of the heat on this mesh of 1,210 wavevectors, each with its number of equivalent wavevectors, its frequency, speed and lifetime, and their joint share: branch 1 at q = (0, 0, 1/11), ×2, 5 cm⁻¹, 1.4 km/s, 22 ps, 3.4%; branch 2 at q = (0, 1/11, 1/11), ×4, 10 cm⁻¹, 1.5 km/s, 12 ps, 3.3%; branch 1 at q = (1/5, 0, 0), ×2, 8 cm⁻¹, 1.5 km/s, 20 ps, 3.2%; branch 2 at q = (1/5, 0, 0), ×2, 9 cm⁻¹, 1.5 km/s, 18 ps, 3.0%; branch 1 at q = (1/5, 0, −1/11), ×2, 6 cm⁻¹, 1.4 km/s, 20 ps, 3.0%; branch 1 at q = (0, 1/11, 0), ×2, 7 cm⁻¹, 1.5 km/s, 18 ps, 2.8%; branch 1 at q = (1/5, 1/11, −1/11), ×4, 8 cm⁻¹, 1.1 km/s, 14 ps, 2.1%; branch 1 at q = (0, 1/11, 1/11), ×4, 8 cm⁻¹, 1.1 km/s, 14 ps, 2.0%. The modes nearest Γ also stand for the longer waves that the mesh misses, so their shares, and those of the lowest frequencies, depend on the mesh. The four-phonon rates are sampled at random, so the lifetime and share of a mode that is scattered mostly that way can be far off.", "It would be 55% higher without four-phonon scattering, the same with one isotope of each element, and the same by relaxation times, which treat every collision as resisting the flow. Tunnelling between modes gives 72% of it, or 0.18 W/(m K), which is left out of the shares of the heat above. Our own correction for the longest sound waves, which phono3py's mesh samples poorly, gives 4% of the conductivity. In grains of 100 nm, whose walls scatter every phonon, it is 0.25 W/(m K), or 100% as much. Of the heat in those grains, tunnelling aside, half is carried below 24 cm⁻¹ and nine tenths below 77, and the lowest three branches carry 51%. With the bulk crystal's tunnelling, the conductivity within such a grain is 0.25 W/(m K) along a, 0.24 along b and 0.25 along c. Tunnelling isn't calculated again for the mean values without four-phonon scattering, with one isotope of each element and in grains, but is held at 0.18 W/(m K).", "By the fitted force constants, the lowest optical mode at Γ is 17 cm⁻¹, with 43% of its kinetic energy on Hg, 30% on Ag and 17% on Te; and the lowest mode of the waves that double the cell, at the zone-boundary point q = (1, 0, 0), is 11 cm⁻¹, with 67% of its kinetic energy on Ag, 20% on Te and 12% on Se. Under 40 cm⁻¹ the fit can be off by tens of cm⁻¹, and can hide a weak instability.", "At 600 K its phonons are strongly damped. Heat then also shifts their frequencies, which is left out, and can change the value by a third or more.", "In its harmonic spectrum, by frozen waves, a mode at Γ or on the zone's boundary is too soft, beside the calculation's noise, to be sure of its frequency or that it's real.", "The remaining notes are on the crystal's structure and ground state.", "The crystal's relaxation moved far from the starting structure."]}, "run_times": {"this_property": ["Drawing of randomly displaced supercells: 2 s on 4 vCPUs (AMD EPYC).", "r²SCAN+rVV10 single point, 182 runs: from 17 s (32 atoms, 16 k-points) to 72 s (40 atoms, 3×3×3 k-mesh) on 16 vCPUs (AMD EPYC), summing to 1.8 h.", "phono3py and FourPhonon, phonon Boltzmann transport with three-phonon scattering and randomly sampled four-phonon processes, after a fit of force constants to given forces (8 atoms, 1,210 three-phonon q-points): 4.8 min on 16 vCPUs (AMD EPYC).", "Together these used 30 vCPU-hours."]}}